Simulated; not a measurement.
{"formula": "NaHgAsO4", "space_group": "Cmcm", "property": "Bader charges", "method": {"name": "r²SCAN, with Bader's analysis of the density", "program": "our DFT code", "known_error": "In our tests on over 100 crystals, our DFT code's and VASP's mean charges of an element differed by 0.01 e in the median, and by about 0.3 e at most, in perchlorates, where our DFT code's match a calculation with all the electrons."}, "notes": ["Sites are numbered by element in the order of the structure's list, and are given only where an element's atoms differ by 0.05 e or more.", "A Bader charge is not an oxidation state: in a salt it's usually smaller, and in an alloy it also counts how the atoms share the space.", "Our own script averages the atoms' charges, and gives any maximum of the density on a bond between two like atoms of a non-metal or metalloid to those atoms.", "The values leave out spin–orbit coupling.", "The remaining notes are on the crystal's structure and ground state.", "The gap in r²SCAN is typically 20 to 30% too narrow, by our tests."], "structure": {"cell": {"a": 6.056, "b": 9.616, "c": 6.63}, "sites": [["Na", "4a", 0, 0, 0], ["Hg", "4c", 0, 0.3021, 0.25], ["As", "4c", 0, 0.6347, 0.25], ["O", "8f", 0, 0.2487, 0.5545], ["O", "8g", 0.2265, 0.5346, 0.25]], "relaxed_in": "r²SCAN", "starting_structure": "a calculated one, made by putting other elements into a structure from the Materials Project or the Crystallography Open Database and relaxing it with the learned potential PET-OMat"}, "values": {"mean_charges_e": {"Na": 0.9, "Hg": 1.09, "As": 2.79, "O": -1.19}, "charges_of_unlike_sites_e": {"O1": -1.14, "O2": -1.24}, "mean_basin_volumes_Å3": {"Na": 8.1, "Hg": 20.1, "As": 7.7, "O": 15.2}}, "ground_state": {"method": "r²SCAN", "program": "our DFT code", "energy_above_hull_meV_per_atom": 0, "magnetic_order": "none"}, "run_times": {"this_property": ["Our DFT code, r²SCAN single point with Bader charges (14 atoms, 192 k-points): 18 s on 4 vCPUs (Intel Xeon)."]}}